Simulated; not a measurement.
{"formula": "CdSbS2Cl", "space_group": "Pnma", "property": "doping limits", "method": {"name": "r²SCAN supercells of the charged native defects, at one k-point, corrected for their size, and set against HSE06's band edges", "program": "VASP 6.6.1, with our DFT code for the band edges and the permittivity, and pydefect 0.10.1 for the correction", "known_error": "Where two crystals' limits differed by 0.75 eV or more, the one with the lower value had reached the higher measured carrier density in 26 of 26 p-type pairs, mostly against three oxides, and 36 of 47 n-type ones, and in wide gaps the limits can be too hopeful by 0.7 eV or more."}, "notes": ["The limits are from vacancies of Cd, Sb, S and Cl; interstitial Cd, Sb, S and Cl; the antisites Cl on S, Cl on Cd, Cl on Sb, S on Cd, S on Sb, Cd on Cl, Cd on S, Sb on Cl, Sb on Cd, S on Cl, Cd on Sb and Sb on S. Net charges are in brackets, with any spin. With its electrons paired, each is taken at its usual charges, or, if it has none, at growing charges of both signs, up to one that is too great for it, and beyond 4 only as far as its ions' full charges lead. Unpaired electrons are tried where one of those states has a level for them. A listed state needn't be the defect's stable one anywhere in the gap, and at a high charge may include carriers that the host traps beside it. The supercell has 60 atoms, and its images lie 9.7 Å apart. There, at one mean-value k-point, away from Γ, VASP relaxed 106 defect structures with PBEsol, and then, with r²SCAN, each defect's best at each charge that it held. A relaxation stops, often at its first step in the second functional, once it is predicted to gain under 4 meV more in the first or 8 meV in the second, and that gain is counted. One that runs out of steps may have up to 50 meV left. The size correction (after Kumagai and Oba) uses a static permittivity of 14 to 63 by axis.", "A limit is the Fermi level at which the first of these native defects costs nothing, and says nothing of whether a dopant dissolves or is shallow. The growth may be as rich in Cl as the element is at 0 K, and isn't limited by the hot gas.", "The remaining notes are on the crystal's structure and ground state.", "The gap in r²SCAN is typically 20 to 30% too narrow, by our tests."], "structure": {"cell": {"a": 9.689, "b": 3.923, "c": 12.589}, "sites": [["Cd", "4c", -0.0029, 0.25, 0.2321], ["Sb", "4c", 0.316, 0.25, 0.9654], ["S", "4c", 0.0516, 0.25, 0.6104], ["S", "4c", 0.2392, 0.25, 0.3324], ["Cl", "4c", 0.431, 0.25, 0.6084]], "relaxed_in": "r²SCAN", "starting_structure": "a measured one from the Crystallography Open Database"}, "values": {"host_band_gap_eV": 2.41, "p_type_limit_above_valence_band_eV": 0.65, "n_type_limit_below_conduction_band_eV": 0.64, "growth_for_these_limits": "the best for each doping"}, "ground_state": {"method": "r²SCAN", "program": "our DFT code", "energy_above_hull_meV_per_atom": 0, "magnetic_order": "none"}, "notes_on_the_results": {"notes": ["Aligned by the mean electrostatic potential, HSE06's valence-band top lies 0.32 eV below r²SCAN's, and its conduction-band bottom 0.15 eV above r²SCAN's, whose gap is 1.94 eV with the supercell's settings. These values leave out spin–orbit coupling, which narrows the ground state's gap by 0.06 eV. The chemical potentials are bounded by the crystal's competing phases, calculated in our DFT code with r²SCAN at 0 K. Any lower form of its own formula is ignored.", "p-type limit: 0.65 eV, counted from the valence-band top into the gap. With the Fermi level there, Cl on S (+) and Sb on Cd (+) cost nothing. This is in the growth that favours p-type doping most, with chemical potentials, counted from the elements at 0 K, of −1.62 eV for Cd, −0.76 eV for Sb, 0.00 eV for S and −1.31 eV for Cl, in equilibrium with elemental S and solid CdS from the Materials Project.", "In that growth, with the Fermi level at the valence-band top, the formation energies, in the order in which the donors would pin it, are −0.65 eV for Cl on S (+), −0.65 eV for Sb on Cd (+), −1.03 eV for Sb on Cd (2+, spin 1/2), −1.51 eV for Sb on Cd (3+), −0.40 eV for the Cl vacancy (+), −0.75 eV for the S vacancy (2+), −1.38 eV for Sb on Cl (4+), −0.65 eV for interstitial Cd (2+), −0.88 eV for interstitial Sb (3+), −1.14 eV for interstitial Sb (4+, spin 1/2), −1.13 eV for Cd on S (4+), −1.28 eV for interstitial Sb (5+), −0.73 eV for Cd on Cl (3+), −0.20 eV for Sb on Cl (3+, spin 1/2), 0.33 eV for Cd on S (3+, spin 1/2), 0.39 eV for S on Cd (2+), 0.61 eV for interstitial Sb (2+, spin 1/2), 0.73 eV for Cd on S (2+), 0.79 eV for Sb on Cl (2+), 0.91 eV for Cd on Cl (2+, spin 1/2), 0.50 eV for S on Sb (+), 0.88 eV for S on Cd (+, spin 1/2), 0.99 eV for the S vacancy (+, spin 1/2), 1.19 eV for interstitial Cd (+, spin 1/2), 1.34 eV for interstitial Cl (+) and 1.47 eV for Cd on Cl (+). Cl on S (+) has 2 Cd at 2.65 to 2.73 Å and 2 Sb at 2.96 Å, where S had 2 Cd at 2.63 to 2.66 Å and 2 Sb at 2.63 Å.", "n-type limit: 0.64 eV, counted from the conduction-band bottom into the gap. With the Fermi level there, the Cd vacancy (2−) costs nothing. This is in the growth that favours n-type doping most, with chemical potentials, counted from the elements at 0 K, of −1.08 eV for Cd, 0.00 eV for Sb, −0.54 eV for S and −1.53 eV for Cl, in equilibrium with elemental Sb, solid CdCl₂ from the Materials Project and solid CdS from the Materials Project.", "In that growth, with the Fermi level at the conduction-band bottom, the formation energies, in the order in which the acceptors would pin it, are −1.28 eV for the Cd vacancy (2−), −1.56 eV for the Sb vacancy (3−), −0.39 eV for Cd on Sb (−), −0.18 eV for S on Cl (−), −0.52 eV for Cl on Sb (4−), 0.10 eV for the Sb vacancy (2−, spin 1/2), 0.18 eV for Cl on Cd (3−), 0.17 eV for the S vacancy (2−), 0.24 eV for Sb on Cl (2−), 0.15 eV for Sb on S (−), 0.80 eV for Cl on Sb (3−, spin 1/2), 0.80 eV for the Cl vacancy (2−, spin 1/2), 2.06 eV for Cd on S (5−, spin 1/2), 1.70 eV for Cd on S (4−), 0.55 eV for the Cl vacancy (−), 1.18 eV for Cl on Sb (2−), 1.44 eV for Cl on Cd (2−, spin 1/2), 2.16 eV for Cd on S (3−, spin 1/2), 1.49 eV for interstitial S (2−), 2.44 eV for Cd on Cl (3−), 1.68 eV for Cd on S (2−), 1.22 eV for the S vacancy (−, spin 1/2), 2.57 eV for Cd on Cl (2−, spin 1/2), 1.32 eV for Sb on Cl (−, spin 1/2), 1.75 eV for interstitial Cl (−), 1.84 eV for Cl on Cd (−), 2.35 eV for interstitial S (−, spin 1/2), 2.45 eV for Cd on Cl (−), 2.77 eV for Cd on S (−, spin 1/2) and 2.95 eV for Cl on Sb (−, spin 1/2). Where a defect costs more at a greater charge, by these energies it never takes that charge with the Fermi level in the gap. Around the Cd vacancy (2−), its 2 nearest Cl (at first 2.60 Å away) move about 0.2 Å outwards, and its 4 nearest S (at first 2.63 to 2.83 Å away) move by under 0.05 Å on average.", "HSE06 often falls short in a gap this wide. DD-RSH-CAM, a hybrid whose exact exchange follows the crystal's screening in r²SCAN, puts the band edges 2.7 eV apart, by our DFT code and without spin–orbit coupling. With its edges in place of HSE06's, the same defects would give a p-type limit of 0.75 eV and an n-type limit of 0.78 eV. In our tests on four oxides and nitrides, published n-type limits lay within about 0.2 eV of DD-RSH-CAM's, and three p-type ones between the two hybrids'.", "Cl on Cd (+), Cl on Sb (2+), Cl on Sb (+), S on Cd (4+) and S on Cd (3+) are left out, since each doesn't hold that charge here, and takes electrons from the valence band or from distant atoms. Sb on Cl (4−) and Sb on Cl (3−) are left out, since each doesn't hold that charge here, and gives electrons to the conduction band or to distant atoms. Whether a defect holds a charge was tested only in PBEsol or r²SCAN, so a state that is left out might be held with the Fermi level between r²SCAN's band edge and HSE06's. A hole or an electron in a wide orbital that is made of a band's own states is taken to move with that band's edge from r²SCAN to HSE06. The formation energies above include that change, which is 0.15 eV for the Cl vacancy (2−, spin 1/2) and 0.15 eV for Cd on S (5−, spin 1/2)."]}, "run_times": {"this_property": ["Our DFT code, r²SCAN single point, 2 runs (20 atoms): 15 s (20 k-points) and 27 s (84 k-points) on 4 vCPUs (AMD EPYC).", "Our DFT code, HSE06 single point with band energies (20 atoms, 24 k-points, bands at 3 k-points): 2.1 min on 32 vCPUs (AMD EPYC).", "Our DFT code, r²SCAN single point with band energies (20 atoms, 48 k-points, bands at 4 k-points): 20 s on 4 vCPUs (AMD EPYC).", "Our DFT code, r²SCAN DFPT Γ-point phonons, permittivity and Born charges with their ground state (20 atoms, 40 k-points, further k-points of its own for the field's response): 2.2 min on 16 vCPUs (AMD EPYC).", "pydefect, finite-size charge corrections, 162 runs: 2 to 4 s each on 4 vCPUs, summing to 7.0 min.", "Our DFT code, r²SCAN DFPT permittivity and Born charges with their ground state (20 atoms, 40 k-points, further k-points of its own for the field's response): 80 s on 16 vCPUs (AMD EPYC).", "Our DFT code, RPA@r²SCAN dielectric matrix at one q-point with its ground state (20 atoms, 2 k-points, 1,996 empty bands, 150 eV screening cutoff): 91 s on 16 vCPUs (AMD EPYC).", "Our DFT code, DD-RSH-CAM single point (20 atoms, 24 k-points): 2.2 min on 32 vCPUs (Intel Xeon).", "Our DFT code, DD-RSH-CAM's screened stand-in single point with band energies (20 atoms, 24 k-points, bands at 3 k-points): 2.2 min on 32 vCPUs (AMD EPYC).", "Its runs, timed or not, include those on the perfect crystal, and any on an element, but not those behind its hull of competing phases."]}}